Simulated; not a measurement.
{"formula": "Sc2Rh3Pd3", "space_group": "Pmmm", "property": "plasma frequency and Fermi velocity", "method": {"name": "r²SCAN", "program": "The DFT code and BoltzTraP2 26.3.1", "known_error": "In our tests on 28 metals, its plasma frequencies missed the measured ones by 13% in the median and were mostly too high, most of all in the magnets Fe and FeSn, at 1.7 and 2.6 times the measured."}, "notes": ["BoltzTraP2 interpolated the bands from 7176 irreducible k-points. The sums over the Fermi surface are at 300 K, without spin–orbit coupling. The plasma frequency is Drude's, unscreened. All electrons are taken to have one mean free path λ, which isn't calculated. Correlations that make electrons heavier are left out.", "These are the figures of the magnetic order that is given, and can change much with that order."], "caution": "The crystal's structure or ground state is in some doubt; see the notes after the results.", "structure": {"cell": {"a": 3.929, "b": 3.971, "c": 7.811}, "sites": [["Sc", "2q", 0, 0, 0.247], ["Rh", "1b", 0.5, 0, 0], ["Rh", "1d", 0.5, 0, 0.5], ["Rh", "1e", 0, 0.5, 0], ["Pd", "1g", 0, 0.5, 0.5], ["Pd", "2t", 0.5, 0.5, 0.2488]], "relaxed_in": "r²SCAN", "starting_structure": "a calculated one from the Alexandria database"}, "values": {"plasma_frequency_eV": 4.62, "rms_fermi_velocity_1e5_m_per_s": 3.77, "resistivity_times_mean_free_path_1e-16_ohm_m2": 9.49, "lowest_plasma_frequency_eV": 3.75, "highest_plasma_frequency_eV": 5.07, "resistivity_times_mean_free_path_along_best_axis_1e-16_ohm_m2": 7.64, "resistivity_times_mean_free_path_along_worst_axis_1e-16_ohm_m2": 15.3}, "ground_state": {"method": "r²SCAN", "program": "dft", "energy_above_hull_meV_per_atom": 66, "magnetic_order": "antiferromagnetic"}, "notes_on_the_results": {"notes": ["The plasma frequency is 5.07 eV along b, 4.93 along a and 3.75 along c, with a root mean square of 4.62. On their own k-mesh, these sums have 0.88 states per eV and atom at the Fermi level.", "The resistivity times λ is 7.64 × 10⁻¹⁶ Ω m² along b, 8.35 along a and 15.3 along c, with a harmonic mean of 9.49.", "The remaining notes are on the crystal's structure and ground state.", "DFT often gives a metal weak moments that the real one lacks, so this one's may not be real.", "The ground state leaves out spin–orbit coupling, which is strong on Rh, and can change or remove the moments, and with them the order and any gap."]}, "run_times": {"this_property": ["r²SCAN single point with band energies, 50 runs (16 atoms, 420 k-points, spin-polarised): from 40 s (bands at 312 k-points) to 1.9 min (bands at 252 k-points) on 16 vCPUs, summing to 53 min.", "BoltzTraP2, band interpolation and Boltzmann transport, 5 runs (16 atoms): from 5 s (28 bands, 74 irreducible k-points) to 61 s (32 bands, 2,601 irreducible k-points) on 4 vCPUs (AMD EPYC), summing to 92 s.", "BoltzTraP2, band interpolation and Boltzmann transport (16 atoms, 32 bands, 7,176 irreducible k-points): 3.6 min on 32 vCPUs (AMD EPYC).", "Together these used 16 vCPU-hours."]}}